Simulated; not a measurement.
{"formula": "Bi2NiTcO6", "space_group": "P2_1/c", "property": "refractive index and optical absorption", "method": {"name": "r²SCAN+U by independent particles, moved to HSE06's gap, without excitons, local fields, phonons or spin–orbit coupling", "program": "dft", "known_error": "We have no test on magnets, and in our tests on 54 other crystals with direct gaps over 1.2 eV, it missed the refractive index measured below the gap by 3% on average."}, "notes": ["In a magnet one shift for all transitions is crude, and those within an ion's own shell, which colour many such crystals, are missing. With Bi, spin–orbit coupling could lower the edge by anything from almost nothing to about 1.2 eV, and no value from this spectrum is corrected for that. If p, d or f levels of Bi form a band edge, spin–orbit coupling mixes them, which can brighten a weak or forbidden transition, though not one that parity forbids, and can shrink the spread between polarisations.", "Spin–orbit coupling, which is left out, may change the gap and this spectrum.", "The onsets share the error of HSE06's gap. In our tests on 44 magnetic insulators of 3d metals, HSE06 missed the measured gap, mostly an edge of absorption, by 0.7 eV on average, and was usually too wide.", "The remaining notes are on the crystal's structure and ground state.", "With spin–orbit coupling a gap in r²SCAN+U is usually too narrow, so it needn't be nearer the real one than the gap without.", "r²SCAN+U can choose the wrong magnetic order, or give one to a crystal that really has none."], "caution": "Some of these results are doubtful; see the notes after them.", "structure": {"cell": {"a": 5.445, "b": 5.76, "c": 9.547, "beta": 124.96}, "sites": [["Bi", "4e", 0.2579, 0.0528, 0.7481], ["Ni", "2a", 0, 0, 0], ["Tc", "2d", 0.5, 0, 0.5], ["O", "4e", 0.1464, 0.0331, 0.2532], ["O", "4e", 0.2337, 0.6857, 0.0444], ["O", "4e", 0.3693, 0.201, 0.0508]], "relaxed_in": "r²SCAN+U (U = 2.4 eV on Ni)", "starting_structure": "a calculated one from the Alexandria database"}, "values": {"refractive_index_at_long_wavelengths": 2.57, "electronic_permittivity": 6.61, "refractive_index_at_589_nm": 2.71, "refractive_index_at_589_nm_by_polarisation": {"at 14° from c": 2.7, "along b": 2.71, "at 21° from a": 2.74}, "birefringence_at_long_wavelengths": 0.033, "birefringence_at_589_nm": 0.045, "abbe_number": null, "onset_of_direct_absorption_at_1_per_μm_eV": 3.1, "onset_above_band_gap_eV": 0.91, "onset_of_direct_absorption_at_10_per_μm_eV": 3.52, "direct_absorption_at_589_nm_per_μm": 0, "efficiency_of_an_ideal_solar_cell_0.5_μm_thick_by_direct_absorption_percent": 2.7}, "ground_state": {"method": "r²SCAN+U", "program": "dft", "energy_above_hull_meV_per_atom": 32, "magnetic_order": "ferrimagnetic", "kind_of_order_is_decided_in_this_method": false}, "notes_on_the_results": {"notes": ["Every transition is moved up by 0.85 eV, which makes the least direct gap 2.87 eV, as in HSE06. The band gap in HSE06 is 2.19 eV, and without a phonon or the flip of a spin nothing is absorbed between the two.", "The transition across r²SCAN+U's least direct gap, at Γ, is forbidden or nearly so: its Kane energy 2|p|²/m is under 0.01 eV. The first transition at that point whose mean Kane energy is 1 eV or more lies 1.18 eV higher.", "Some polarisation reaches 1 per μm at 3.04 eV, and at 3.15 eV all of them do, a spread of 0.11 eV. The first polarisation lies at 62° from c and the last at 23° from c, 85° apart.", "Up to 10 eV, the mean ε₂, smoothed by 0.1 eV, has peaks of 5.5 at 4.1 eV and 9.3 at 6.8 eV.", "The mean index rises by 0.1284 from 656 to 486 nm, for an Abbe number of 13.4, which doesn't count, since with the flip of a spin the crystal could absorb some of that light across its band gap.", "Sunlight (AM1.5G) offers 10.9 mA/cm² above the band gap of 2.19 eV, of which a film 500 nm thick on a mirror, with no reflection at its front, absorbs 1.6 by direct transitions. With only the radiative loss of a perfect absorber with that gap, a film's efficiency would be 2.7%.", "HSE06 can hold up moments and open a false gap in a compound of a 4d or 5d metal that is really a metal, as many ruthenates and molybdates are.", "The remaining notes are on the crystal's structure and ground state.", "The magnetic order is undecided, since the lowest states are too close to rank with confidence.", "The gap depends on the order: in r²SCAN+U and on the same k-points, another state, with opposed spins and no net moment, has a gap that is 0.39 eV wider.", "The crystal has moments on Tc, which has no U, and in our tests on such compounds the gap in r²SCAN+U was typically a third of HSE06's."]}, "run_times": {"this_property": ["HSE06 single point with band energies (20 atoms, 36 k-points, bands at 9 k-points, spin-polarised): 1.8 min on 16 vCPUs (Intel Xeon).", "r²SCAN+U single point with independent-particle optics (20 atoms, 192 k-points, 176 bands, k·p interpolation between the k-points, spin-polarised): 2.2 min on 16 vCPUs (Intel Xeon).", "r²SCAN+U single point with independent-particle optics (20 atoms, 192 k-points, 1 k-point for the optics, 48 empty bands, spin-polarised): 2.0 min on 16 vCPUs (Intel Xeon).", "Together these used 96 vCPU-minutes."]}}